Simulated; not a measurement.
{"formula": "SrCa12Zn6", "space_group": "Im-3", "property": "Bader charges", "method": {"name": "r²SCAN, with Bader's analysis of the density", "program": "our DFT code", "known_error": "In our tests on over 100 crystals, our DFT code's and VASP's mean charges of an element differed by 0.01 e in the median, and by about 0.3 e at most, in perchlorates, where our DFT code's match a calculation with all the electrons."}, "notes": ["A Bader charge is not an oxidation state: in a salt it's usually smaller, and in an alloy it also counts how the atoms share the space.", "Our own script averages the atoms' charges, and gives any maximum of the density on a bond between two like atoms of a non-metal or metalloid to those atoms.", "Electrons between the atoms, as in an electride, count as an atom's unless the density has a maximum there."], "structure": {"cell": {"a": 10.858}, "sites": [["Sr", "2a", 0, 0, 0], ["Ca", "24g", 0, 0.1912, 0.306], ["Zn", "12e", 0.1129, 0, 0.5]], "relaxed_in": "r²SCAN", "starting_structure": "a calculated one from the Alexandria database"}, "values": {"mean_charges_e": {"Sr": -2.9, "Ca": 1.13, "Zn": -1.78}, "mean_basin_volumes_Å3": {"Sr": 106.1, "Ca": 21.8, "Zn": 45.4}}, "ground_state": {"method": "r²SCAN", "program": "our DFT code", "energy_above_hull_meV_per_atom": 54, "magnetic_order": "none"}, "run_times": {"this_property": ["Our DFT code, r²SCAN single point with Bader charges (19 atoms, 6×6×6 k-mesh): 10 s on 16 vCPUs (AMD EPYC)."]}}